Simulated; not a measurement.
{"material": "amorphous SiO₂/largely crystalline HfO₂ with an oxide layer of 50% La and 50% Lu", "family": "dipole layers between amorphous silica and largely crystalline hafnia", "design": {"dopant": "La", "codopant": "Lu", "share": 50}, "added_cations_1e14_per_cm2": {"La": 3.63, "Lu": 3.63}, "method": "Learned potentials made this structure. NEP89 quenched the two films, and PET-MAD relaxed them, and then, with every mass set to 25 u, melted the middle of the stack at 5000 K, held it at 3200 K for 4.5 ps, cooled it to 1400 K in 9 ps and then to 100 K, and relaxed it. r²SCAN at 500 eV (PAW, Γ point, dipole correction) then relaxed it for up to 12 steps, towards 0.12 eV/Å. Atoms tagged 0 stayed where the potentials put them, and those tagged 2 moved as one body. The undoped stacks' and crystalline oxides' values were calculated beforehand in the DFT code, with the same PAW files. A threshold shift is the vacuum step of a blank, which is the same stack with a layer of HfO₂, less this stack's.", "check_against_measurements": "This method missed its check: for six elements, differences between mean shifts were 0.32 V off, where 0.25 was allowed and predicting no change gives 0.44. That supports a large change's direction, and not its size. The other quantities are unchecked. No measured shift was compared for Lu.", "limits": "There is no silicon channel, gate metal or fixed charge, and the layer was put at the interface by hand. The potentials have no explicit long-range electrostatics. PET-MAD's energies favour large dipoles more than r²SCAN's do, so it probably exaggerates differences between layers. The slab's free faces can set its gap. The melt's height is fixed by an assumed volume for each oxide, which the added thickness mostly repeats.", "note": "This is one small glass. Its step scatters from glass to glass by 0.6 to 1.2 V, depending on the layer, so only the mean of many is a prediction. A state's shares are as the DFT code divides it among the atoms, and another division would give other shares.", "zero_of_the_shifts": "The blank only adds HfO₂ to HfO₂, which should shift nothing, yet its vacuum step lies 0.26 ± 0.05 V from that of the stack with no layer, for an unknown cause. So the zero of these shifts is unsure by about that much, and those from the blank were mostly more negative than the measured ones.", "threshold_shift_of_all_cells_V": {"mean": -0.413, "standard_error": 0.068, "cells": 128, "mean_from_the_stack_with_no_layer": -0.148}, "r2SCAN": {"vacuum_step_hafnia_less_silica_eV": -1.206, "slab_gap_eV": 3.786, "highest_filled_state_shares": {"O": 0.94, "Si": 0.0, "Hf": 0.06, "Lu": 0.0, "La": 0.01}, "lowest_empty_state_shares": {"O": 0.45, "Si": 0.0, "Hf": 0.54, "Lu": 0.0, "La": 0.0}, "threshold_shift_V": -0.469, "largest_force_left_eV_per_angstrom": 0.071, "dopants": {"La": {"effective_coordination_number": 5.84, "oxygen_bond_angstrom": 2.427, "share_of_its_oxygens_on_Si": 0.29, "share_of_its_oxygens_on_Hf": 0.76}, "Lu": {"effective_coordination_number": 4.68, "oxygen_bond_angstrom": 2.161, "share_of_its_oxygens_on_Si": 0.76, "share_of_its_oxygens_on_Hf": 0.24}}, "Si_O_Si_bridges": 40, "oxygens_on_one_Si": 17, "O_O_bonds": 0}, "structure_from_the_learned_potentials": {"cell_angstrom": [10.5, 10.5, 29.0], "elements": "O O O Si O O O Si Si Si O O O O Si O O O O O O O O O O Si Si O O O Si Si O Si O O Si O O O Si Si Si O Si O O Si O O O O O O O O Si O Si O O Si Si O Si O Si Si O Si O O O Hf O O Hf O O Hf O O O Hf O O Hf Hf Hf O O Hf Hf O O O Hf Hf O O O O O O O Hf O Hf Hf Hf O O O O O O O Hf O O Hf O O Hf O Hf O O O Hf Hf O Hf O O O O O O O O Hf Hf O O O O O Lu O O Lu O O La Lu Lu O La O La O La O", "tags": "10011101101011011000001010011010111000100000101001110010001011000011011122122111111212222111221121222212211112121222111122112111111121211222212111111111111111111111", "positions_angstrom": [[8.607, 9.951, 12.038], [8.244, 7.063, 5.048], [1.873, 1.411, 6.868], [0.594, 6.594, 13.502], [3.814, 7.119, 12.354], [2.554, 6.469, 10.164], [1.326, 9.439, 7.137], [6.9, 5.553, 10.925], [9.901, 2.602, 9.521], [7.905, 9.722, 8.344], [2.604, 2.291, 13.342], [9.821, 8.393, 6.327], [7.252, 4.044, 11.654], [0.903, 7.918, 12.679], [4.308, 3.884, 6.257], [1.453, 0.296, 14.667], [5.801, 3.033, 9.82], [9.495, 9.501, 8.674], [7.973, 9.884, 5.133], [5.726, 4.216, 5.533], [7.394, 2.097, 5.401], [3.8, 10.243, 7.362], [6.865, 1.322, 11.666], [7.485, 3.846, 7.45], [7.416, 5.766, 9.397], [7.238, 3.66, 5.837], [0.405, 1.994, 6.617], [0.67, 2.74, 10.464], [5.294, 5.717, 10.93], [1.698, 5.361, 7.604], [4.47, 7.587, 13.85], [2.68, 9.256, 7.984], [3.44, 4.156, 10.238], [2.824, 0.63, 13.859], [8.9, 1.502, 10.19], [7.784, 0.582, 7.463], [1.443, 4.853, 6.073], [3.001, 4.612, 5.562], [4.996, 2.837, 12.319], [8.394, 4.509, 5.059], [8.338, 4.94, 8.308], [3.43, 1.327, 7.257], [1.965, 6.646, 8.543], [0.536, 7.417, 8.6], [7.979, 0.394, 10.914], [4.382, 4.26, 7.861], [9.26, 4.1, 9.353], [0.031, 8.687, 7.729], [7.431, 8.528, 7.305], [2.407, 9.497, 9.556], [5.774, 8.556, 13.611], [3.046, 10.308, 12.532], [0.649, 3.451, 5.98], [0.347, 5.81, 5.27], [7.216, 9.952, 9.781], [4.195, 2.248, 6.17], [9.213, 5.822, 5.585], [9.158, 5.789, 7.212], [6.25, 2.752, 11.334], [9.852, 1.128, 5.737], [3.095, 4.687, 12.514], [3.821, 3.392, 13.213], [8.248, 0.815, 5.909], [3.086, 7.684, 7.924], [8.273, 8.459, 5.89], [10.147, 2.132, 8.012], [3.661, 5.593, 11.148], [4.326, 3.346, 9.183], [3.798, 1.894, 8.729], [4.336, 3.393, 16.233], [1.662, 5.951, 14.562], [7.674, 6.412, 12.061], [8.988, 1.056, 21.676], [5.064, 9.893, 22.377], [3.99, 0.555, 14.983], [3.79, 2.75, 23.574], [5.263, 6.214, 22.064], [5.246, 2.3, 19.878], [9.276, 8.05, 21.179], [9.657, 0.697, 18.365], [3.283, 8.206, 14.812], [7.525, 1.475, 15.286], [4.68, 6.312, 19.975], [2.684, 7.776, 23.32], [7.536, 4.574, 15.391], [0.896, 4.426, 21.881], [5.157, 2.68, 22.034], [7.618, 1.014, 23.212], [0.226, 6.423, 21.864], [3.159, 9.792, 19.15], [4.398, 3.688, 14.652], [2.14, 0.75, 19.874], [2.444, 4.429, 23.183], [3.245, 9.731, 23.769], [8.74, 3.763, 21.39], [7.038, 6.94, 21.026], [10.325, 2.624, 22.141], [6.345, 0.642, 19.372], [5.863, 8.162, 22.866], [6.712, 6.001, 23.561], [3.65, 4.334, 21.538], [6.178, 4.399, 21.657], [6.374, 7.38, 18.248], [8.578, 9.535, 23.174], [0.989, 8.371, 22.411], [9.453, 8.107, 16.031], [9.763, 2.233, 16.794], [4.565, 8.126, 19.222], [8.797, 4.047, 19.379], [7.839, 7.635, 22.735], [1.327, 6.721, 20.134], [8.986, 2.683, 23.693], [5.69, 9.408, 20.37], [1.313, 2.759, 23.746], [1.414, 6.185, 23.625], [0.968, 0.768, 22.205], [7.839, 1.889, 18.512], [8.007, 7.762, 19.455], [8.546, 9.438, 14.747], [2.337, 2.74, 19.495], [10.075, 9.864, 21.612], [3.717, 7.804, 21.662], [10.026, 9.921, 16.811], [2.941, 6.406, 16.088], [6.001, 0.07, 23.952], [0.504, 6.345, 18.439], [0.361, 10.215, 19.821], [10.24, 2.476, 19.581], [1.326, 1.006, 17.96], [1.182, 3.096, 17.842], [6.464, 6.008, 16.575], [8.206, 9.853, 19.248], [7.75, 4.327, 23.059], [10.188, 4.52, 17.961], [6.281, 0.952, 21.647], [9.348, 5.896, 19.918], [7.512, 7.426, 15.773], [6.511, 2.766, 23.542], [9.142, 6.06, 23.071], [3.667, 0.954, 21.698], [3.869, 6.042, 23.583], [7.638, 2.911, 16.624], [2.543, 1.15, 23.345], [3.66, 7.719, 17.452], [9.238, 7.396, 17.898], [4.918, 6.412, 14.942], [1.033, 7.531, 16.694], [7.31, 4.603, 18.02], [7.868, 8.294, 13.122], [5.58, 10.259, 17.803], [9.765, 3.003, 13.411], [2.429, 8.67, 11.462], [2.894, 2.872, 16.697], [2.07, 5.183, 17.682], [2.316, 9.713, 16.68], [8.628, 4.798, 13.456], [0.978, 3.514, 12.283], [4.547, 4.948, 16.847], [4.133, 4.269, 19.237], [5.602, 2.58, 16.786], [9.701, 0.932, 14.569], [0.069, 5.385, 12.515], [6.071, 10.208, 15.58], [9.63, 6.854, 14.305]]}, "structure_after_r2SCAN": {"cell_angstrom": [10.5, 10.5, 29.0], "elements": "O O O Si O O O Si Si Si O O O O Si O O O O O O O O O O Si Si O O O Si Si O Si O O Si O O O Si Si Si O Si O O Si O O O O O O O O Si O Si O O Si Si O Si O Si Si O Si O O O Hf O O Hf O O Hf O O O Hf O O Hf Hf Hf O O Hf Hf O O O Hf Hf O O O O O O O Hf O Hf Hf Hf O O O O O O O Hf O O Hf O O Hf O Hf O O O Hf Hf O Hf O O O O O O O O Hf Hf O O O O O Lu O O Lu O O La Lu Lu O La O La O La O", "tags": "10011101101011011000001010011010111000100000101001110010001011000011011122122111111212222111221121222212211112121222111122112111111121211222212111111111111111111111", "positions_angstrom": [[8.513, 10.082, 12.049], [8.244, 7.063, 5.048], [1.873, 1.411, 6.868], [0.331, 6.831, 13.292], [3.696, 7.224, 12.214], [2.453, 6.476, 10.129], [1.326, 9.439, 7.137], [6.774, 5.645, 10.833], [9.875, 2.61, 9.512], [7.905, 9.722, 8.344], [2.401, 2.477, 13.203], [9.821, 8.393, 6.327], [7.114, 4.163, 11.627], [0.716, 8.136, 12.493], [4.308, 3.884, 6.257], [1.065, 0.509, 14.359], [5.77, 3.093, 9.784], [9.495, 9.501, 8.674], [7.973, 9.884, 5.133], [5.726, 4.216, 5.533], [7.394, 2.097, 5.401], [3.8, 10.243, 7.362], [6.787, 1.41, 11.628], [7.485, 3.846, 7.45], [7.389, 5.796, 9.342], [7.238, 3.66, 5.837], [0.405, 1.994, 6.617], [0.603, 2.724, 10.508], [5.181, 5.815, 10.777], [1.698, 5.361, 7.604], [4.214, 7.781, 13.704], [2.68, 9.256, 7.984], [3.378, 4.18, 10.207], [2.506, 0.831, 13.688], [8.82, 1.544, 10.133], [7.784, 0.582, 7.463], [1.443, 4.853, 6.073], [3.001, 4.612, 5.562], [4.868, 2.892, 12.253], [8.394, 4.509, 5.059], [8.338, 4.94, 8.308], [3.43, 1.327, 7.257], [1.965, 6.646, 8.543], [0.536, 7.417, 8.6], [7.896, 0.468, 10.877], [4.382, 4.26, 7.861], [9.258, 4.119, 9.356], [0.031, 8.687, 7.729], [7.431, 8.528, 7.305], [2.374, 9.584, 9.513], [5.478, 8.791, 13.473], [2.904, 10.525, 12.396], [0.649, 3.451, 5.98], [0.347, 5.81, 5.27], [7.183, 9.966, 9.769], [4.195, 2.248, 6.17], [9.213, 5.822, 5.585], [9.158, 5.789, 7.212], [6.159, 2.838, 11.311], [9.852, 1.128, 5.737], [2.981, 4.834, 12.434], [3.67, 3.505, 13.086], [8.248, 0.815, 5.909], [3.086, 7.684, 7.924], [8.273, 8.459, 5.89], [10.147, 2.132, 8.012], [3.572, 5.664, 11.068], [4.28, 3.358, 9.177], [3.798, 1.894, 8.729], [3.974, 3.612, 16.084], [1.365, 6.131, 14.352], [7.453, 6.567, 11.967], [8.467, 1.406, 21.428], [4.544, 10.242, 22.129], [3.553, 0.744, 14.924], [3.27, 3.1, 23.326], [4.743, 6.563, 21.816], [4.748, 2.615, 19.63], [8.785, 8.381, 20.948], [9.234, 0.982, 18.143], [2.963, 8.402, 14.555], [7.095, 1.735, 15.042], [4.23, 6.719, 19.702], [2.163, 8.125, 23.073], [7.196, 4.774, 15.187], [0.375, 4.776, 21.633], [4.637, 3.029, 21.786], [7.097, 1.363, 22.964], [-0.294, 6.772, 21.616], [2.718, 10.129, 18.919], [4.237, 3.83, 14.516], [1.688, 1.08, 19.649], [1.923, 4.778, 22.936], [2.724, 10.08, 23.521], [8.221, 4.106, 21.138], [6.545, 7.287, 20.774], [9.805, 2.974, 21.893], [5.875, 0.982, 19.154], [5.342, 8.511, 22.618], [6.192, 6.35, 23.313], [3.129, 4.683, 21.29], [5.657, 4.748, 21.409], [5.998, 7.684, 17.94], [8.057, 9.884, 22.926], [0.469, 8.72, 22.163], [9.127, 8.376, 15.839], [9.311, 2.502, 16.57], [4.191, 8.524, 18.904], [8.363, 4.336, 19.136], [7.318, 7.984, 22.488], [0.843, 7.041, 19.905], [8.466, 3.032, 23.446], [5.24, 9.758, 20.161], [0.792, 3.108, 23.498], [0.893, 6.534, 23.377], [0.447, 1.117, 21.958], [7.413, 2.163, 18.308], [7.581, 8.051, 19.225], [8.082, 9.7, 14.672], [1.881, 3.076, 19.253], [9.554, 10.213, 21.364], [3.197, 8.153, 21.414], [9.7, 10.2, 16.599], [2.579, 6.651, 15.898], [5.481, 0.42, 23.704], [0.079, 6.631, 18.208], [-0.082, 10.532, 19.599], [9.788, 2.772, 19.373], [0.896, 1.326, 17.736], [0.772, 3.393, 17.597], [6.126, 6.248, 16.347], [7.785, 10.15, 19.03], [7.229, 4.676, 22.811], [9.779, 4.812, 17.738], [5.76, 1.301, 21.399], [8.874, 6.214, 19.665], [7.262, 7.519, 15.441], [5.991, 3.115, 23.294], [8.622, 6.409, 22.824], [3.147, 1.303, 21.45], [3.348, 6.391, 23.335], [7.231, 3.137, 16.401], [2.022, 1.499, 23.097], [3.228, 8.046, 17.196], [8.845, 7.718, 17.681], [4.637, 6.637, 14.81], [0.644, 7.783, 16.44], [6.903, 4.861, 17.788], [7.572, 8.437, 13.06], [5.142, 10.441, 17.64], [9.566, 3.258, 13.326], [2.342, 8.817, 11.409], [2.474, 3.168, 16.433], [1.677, 5.485, 17.476], [1.884, 9.996, 16.477], [8.413, 5.028, 13.379], [0.792, 3.764, 12.224], [4.163, 5.18, 16.653], [3.676, 4.649, 19.023], [5.196, 2.774, 16.699], [9.301, 1.149, 14.338], [-0.188, 5.626, 12.314], [5.678, 10.456, 15.402], [9.384, 7.147, 14.092]]}, "run_times": ["melt and quench of 2 cells with the learned potential PET-MAD, 64 runs (164 atoms): 2,017 to 5,329 s each on 4 vCPUs (AMD EPYC, Intel Xeon).", "r²SCAN relaxation, 128 runs (164 atoms): 129 to 757 s each on 16 vCPUs (AMD EPYC, Intel Xeon).", "HSE06 single point, 4 runs (164 atoms): 446 to 732 s each on 16 vCPUs (AMD EPYC, Intel Xeon)."]}